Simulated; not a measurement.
{"reaction": "[Ga(H₂O)₆]³⁺ + CN⁻ ⇌ [Ga(CN)(H₂O)₅]²⁺ + H₂O", "what": "Binding of CN⁻, to give Ga(III) with 1 × cyanide, at a net charge of +2", "ligand": {"name": "cyanide", "as_a_neutral_molecule": "HCN", "SMILES_without_its_movable_protons,_and_with_its_donors_numbered": "[C-:1]#[N:2]"}, "about": "An equilibrium in water at 25 °C and infinite dilution, of the sort that decides what wet etches, cleans and polishes dissolve and keep in solution. A complex here has one central atom, and is given in its lowest form found, with whatever number of bound waters that has. Ions and ligands are crossed to fill series, so many of these species would really precipitate, polymerise or react further, or form too slowly to be seen, and none of that is considered.", "series": ["Binding of CN⁻, to give M(III) with 1 × cyanide, at a net charge of +2", "Binding of L, with a charge of −1, to give Ga(III) with 1 × L, at a net charge of +2", "Binding of CN⁻, to give Ga(III) with n × cyanide, at a net charge of +3 − n"], "method": {"solvent": "There are two models of the water, both inside a continuum. The fuller one gives each solute 12 explicit outer waters, beyond any that are bound to its centre. The other has no outer waters. The continuum has no hydrogen bonds, and hydrates small or highly charged ions too weakly, so without outer waters a reaction that neutralises charge is often too favourable by many powers of ten.", "structures": "The learned potential OrbMol-v2, with a cheap continuum and corrections from DFT, searched the number of bound waters, the donors, the protons' places, the shape and the conformation. The lowest forms were then relaxed in B3LYP-D4 by PySCF, in C-PCM water with SMD's radii, with def2-SVP on H to F, def2-TZVP on heavier atoms (less the main groups' f functions), and diffuse functions on N, chalcogens and halogens. They were ranked by their free energy in ωB97M-V, the main method, less 8 kJ/mol for each bound water, which is our estimate of its gain from outer waters. The lowest was given outer waters, as were any close second and any likely form with one or two more bound waters, which may last only among outer ones. The lowest of those was then taken, by that method and the potential's vibrations, or by DFT's own where those were in doubt. It's used in every method. The model with no outer waters uses the form from which that cluster was begun, which needn't be its own lowest. Except under its clusters, a species is described below as it is with no outer waters.", "outer_waters": "The learned potential searched about 250 arrangements of the outer waters on that form, and B3LYP-D4 relaxed the whole of the likeliest cluster in which the solute keeps its protons and ligands. Its vibrations are from one-sided differences of DFT's forces, less the potential's estimate of their anharmonic error. A solute X has the chemical potential of X(H₂O)₁₂, less that of (H₂O)₁₂ at a twelfth of the liquid's concentration. One minimum so stands for the liquid's many arrangements. Bound waters may come off as it relaxes, which leaves more than 12 outer ones, and those further ones are subtracted at water's own chemical potential. The solute's conformation isn't searched again among the waters, so it may keep an inner hydrogen bond that they would really open. A free ligand, or an ion with only water's ligands, usually has the mean of two or three independent searches. Any CCSD(T) value with outer waters is ωB97M-V's, plus what CCSD(T) changes in the reaction without them, in which each proton is for this counted as H₃O⁺ less H₂O. There is none if a species has another form among the waters.", "free_energies": "All methods share the terms for nuclear motion: a rigid rotor with B3LYP-D4's unscaled harmonic vibrations, from differences of its forces, with Grimme's free-rotor entropy for modes under about 100 cm⁻¹. Small imaginary wavenumbers, which waters' nearly free turns often give, count as real. The terms include the spin's multiplicity and the symmetry number, which for a complex and its clusters is that of its donors on the nearest ideal polyhedron, halved if it's chiral and its ligand isn't. A linear complex has the whole molecule's, if that is larger. Other forms, conformers and orbital degeneracy aren't counted. Solutes are at 1 mol/L, and water is the pure liquid.", "energies": "Final energies are single points by PySCF, in the def2-TZVPD basis with density fitting, in SMD's continuum of water at 25 °C, with SMD18's radii for Br and I and at least 2 Å for each metal. Elements past Kr have def2's scalar-relativistic core potentials, and there is no other relativity, no spin–orbit coupling and no counterpoise correction. The second continuum is C-PCM, with 1.2 times the van der Waals radii (1.32 Å for H, and at least 2.4 Å for metals) and no surface tensions. The values in a vacuum are on the same structures. There most ions with two or more negative charges don't bind their last electrons, which only the basis holds in. CCSD(T) is a composite estimate of its basis limit in a vacuum, with ωB97M-V's solvation energy added: Hartree–Fock in quadruple zeta, MP2's correlation extrapolated from triple and quadruple zeta (both by PySCF), and Psi4's DLPNO-CCSD(T) less its local MP2 in triple zeta, with its normal cut-offs, but for a tight one on pairs and looser ones on triples. The bases are jun-cc-pV(n+d)Z for H, B to F and Al to Cl, cc-pwCVnZ for the d block, and aug-cc-pwCVnZ less its highest diffuse shell for the heavier p block, with core potentials from Cu on. The d block's outer cores and the heavier p block's d shells are correlated, and other cores are frozen. On 14 small reactions of ours, the local approximation was 0.014 eV (0.6% of their mean size) from canonical CCSD(T) on average, and at most 0.04 eV (3%), and bound every complex a little too weakly.", "water": "With outer waters, a water molecule's chemical potential is the step from (H₂O)₁₂ to (H₂O)₁₃, by the means of about 16 searches of each. Without them, it's that of one molecule in the continuum, at 55.34 mol/L.", "properties": "Charges, spins and Wiberg's bond orders are of ωB97M-V's orbitals in SMD, in intrinsic atomic orbitals that are built on the free atoms' Hartree–Fock orbitals. The frontier levels are that calculation's too, where the lowest empty one is often a diffuse state, and the dipole is about the centre of mass.", "tests": "Of 464 species that were searched again with twice the starts, 13 came out over 14 kJ/mol lower with outer waters, which is 2.5 powers of ten in a constant, and 13 as much higher. The largest fall was 25 kJ/mol. Of 925 searches of outer waters on ions that had several, 1 ended over 25 kJ/mol above their middle one, or the lower of two. Such a stray is left out, but wouldn't be noticed in a complex with a ligand, which nearly always has only one. In 189 reactions with no outer waters, ωB97M-V/def2-QZVPPD was 2.9 kJ/mol from the main method on average (4.2% of their free energies' mean size). In 189 reactions with no outer waters, ωB97M-V by Psi4 was 0.9 kJ/mol from the main method on average (1.3% of their free energies' mean size).", "runs": "The runs below include those on rival forms, whose warnings needn't apply to the forms that are used."}, "results": [{"model": "with 12 outer waters", "equation": "[Ga(H₂O)₆]³⁺ + CN⁻ ⇌ [Ga(CN)(H₂O)₅]²⁺ + H₂O", "known_error": "Against 553 binding constants that were measured, or follow from measured constants, ωB97M-V's values with 12 outer waters were 2.5 powers of ten off on average (50% of their mean size), with a mean error of +1.8. The other methods' average misses were: PBE0-D3(BJ) 3.3, r²SCAN-D4 2.9, CCSD(T) 2.5 (on 131). Between like-charged cases that differ only in the ion or the ligand, the 2741 changes were off by 67% of their measured mean size, and 92% of the 1754 of a power of ten or more had the right sign. Within one oxidation state, the 2708 changes were off by 67% of their measured mean size, and 92% of the 1736 of a power of ten or more had the right sign. The check of ωB97M-V, whose marks were 2 powers of ten, 50% and 85%, was missed. For the 270 with a ligand that we class, like this one, as binding by one donor, the mean error was +0.3, with a standard deviation of 1.9. For the 51 with this case's charges, the mean error was +0.3, with a standard deviation of 2.1. For the 7 with this ion, the mean error was +3.3, with a standard deviation of 3.2. For the 3 with this ligand, the mean error was +0.3.", "scatter": "Independent searches of one solute's outer waters scatter by about 6 kJ/mol, which here is a standard deviation of about 1.3 in the value.", "log₁₀ K of binding": {"ωB97M-V": 7.2, "PBE0-D3(BJ)": 8.0, "r²SCAN-D4": 7.0, "CCSD(T)": 9.5}, "agreement": "The 4 methods agree in sign, and span 2.5, or 35% of ωB97M-V's value. They share the structures and the model of the water, whose errors aren't in that spread."}, {"model": "with no outer waters", "equation": "[Ga(H₂O)₆]³⁺ + CN⁻ ⇌ [Ga(CN)(H₂O)₅]²⁺ + H₂O", "known_error": "Against 553 binding constants that were measured, or follow from measured constants, ωB97M-V's values with no outer waters were 9.3 powers of ten off on average (185% of their mean size), with a mean error of +9.3. The other methods' average misses were: PBE0-D3(BJ) 10.0, r²SCAN-D4 10.1, LC-ωPBE-D3(BJ) 10.4, CCSD(T) 9.1 (on 188). Between like-charged cases that differ only in the ion or the ligand, the 2741 changes were off by 121% of their measured mean size, and 93% of the 1754 of a power of ten or more had the right sign. Within one oxidation state, the 2708 changes were off by 120% of their measured mean size, and 93% of the 1736 of a power of ten or more had the right sign. The check of ωB97M-V, whose marks were 2 powers of ten, 50% and 85%, was missed. For the 270 with a ligand that we class, like this one, as binding by one donor, the mean error was +6.9, with a standard deviation of 5.1. For the 51 with this case's charges, the mean error was +10.5, with a standard deviation of 5.4. For the 7 with this ion, the mean error was +16.2, with a standard deviation of 8.6. For the 3 with this ligand, the mean error was +0.2.", "log₁₀ K of binding": {"ωB97M-V": 13.5, "PBE0-D3(BJ)": 15.3, "r²SCAN-D4": 14.2, "LC-ωPBE-D3(BJ)": 15.1, "CCSD(T)": 15.9}, "agreement": "The 5 methods agree in sign, and span 2.4, or 18% of ωB97M-V's value. They share the structures and the model of the water, whose errors aren't in that spread.", "in_another_continuum": {"ωB97M-V in C-PCM": 16.5}}], "free_energy's_parts_kJ_per_mol": {"ωB97M-V energy in a vacuum": -1230.4, "ωB97M-V SMD solvation": 1147.9, "B3LYP-D4 nuclear motion, with spin and symmetry": 5.2, "total with no outer waters": -77.3, "ωB97M-V change to the model with outer waters": 36.0, "total with 12 outer waters": -41.3}, "species": [{"species": "[Ga(H₂O)₆]³⁺", "spin": "singlet", "coordination_number": 6, "shape": "octahedral", "bonds_to_the_centre": [{"donor": "H₂O", "B3LYP-D4_lengths_Å": [1.991, 1.992, 1.993, 1.997, 1.997, 1.997], "ωB97M-V_bond_orders": [0.4, 0.4, 0.4, 0.41, 0.41, 0.41]}], "ωB97M-V_charges_e": {"Ga": 1.45, "H₂O, on average": 0.26}, "most_positive_proton": {"on": "O", "ωB97M-V_charge_e": 0.459, "B3LYP-D4_bond_length_Å": 0.974}, "ωB97M-V_levels_eV": {"highest filled": -13.334, "lowest empty": 0.024}, "ωB97M-V_dipole_D": 5.44, "ωB97M-V_SMD_solvation_energy_kJ_per_mol": -2002.0, "CCSD_T1_diagnostic": 0.0099, "B3LYP-D4_zero_point_energy_kJ_per_mol": 399.4, "symmetry_number": 24, "searched": {"relaxations by the learned potential": 264, "constitutions ranked by DFT": 7, "forms that DFT began to relax": 4}, "its_clusters_with_outer_waters": [{"hydrogen_bonds_given_to_the_outer_waters": 12, "hydrogen_bonds_taken_from_them": 1, "ωB97M-V_charge_on_them_e": 1.03, "B3LYP-D4_bonds_to_the_centre_Å": {"H₂O": [1.981, 1.985, 1.989, 1.994, 2.031, 2.034]}, "ωB97M-V_chemical_potential_less_that_with_no_outer_waters_kJ_per_mol": -91.6}, {"hydrogen_bonds_given_to_the_outer_waters": 12, "hydrogen_bonds_taken_from_them": 2, "ωB97M-V_charge_on_them_e": 1.04, "B3LYP-D4_bonds_to_the_centre_Å": {"H₂O": [1.981, 1.982, 1.991, 1.997, 2.013, 2.026]}, "ωB97M-V_chemical_potential_less_that_with_no_outer_waters_kJ_per_mol": -92.7}, {"hydrogen_bonds_given_to_the_outer_waters": 12, "hydrogen_bonds_taken_from_them": 1, "ωB97M-V_charge_on_them_e": 1.04, "B3LYP-D4_bonds_to_the_centre_Å": {"H₂O": [1.988, 1.988, 1.991, 1.993, 2.008, 2.031]}, "ωB97M-V_chemical_potential_less_that_with_no_outer_waters_kJ_per_mol": -103.5}]}, {"species": "CN⁻", "spin": "singlet", "ωB97M-V_most_negative_donor's_charge_e": -0.61, "ωB97M-V_levels_eV": {"highest filled": -9.935, "lowest empty": 2.224}, "ωB97M-V_dipole_D": 0.54, "ωB97M-V_SMD_solvation_energy_kJ_per_mol": -266.2, "CCSD_T1_diagnostic": 0.0174, "B3LYP-D4_zero_point_energy_kJ_per_mol": 12.9, "symmetry_number": 1, "searched": {"relaxations by the learned potential": 88, "constitutions ranked by DFT": 1, "forms that DFT began to relax": 4}, "its_clusters_with_outer_waters": [{"hydrogen_bonds_given_to_the_outer_waters": 0, "hydrogen_bonds_taken_from_them": 3, "ωB97M-V_charge_on_them_e": -0.23, "ωB97M-V_chemical_potential_less_that_with_no_outer_waters_kJ_per_mol": -8.0}, {"hydrogen_bonds_given_to_the_outer_waters": 0, "hydrogen_bonds_taken_from_them": 3, "ωB97M-V_charge_on_them_e": -0.22, "ωB97M-V_chemical_potential_less_that_with_no_outer_waters_kJ_per_mol": -2.8}, {"hydrogen_bonds_given_to_the_outer_waters": 0, "hydrogen_bonds_taken_from_them": 5, "ωB97M-V_charge_on_them_e": -0.25, "ωB97M-V_chemical_potential_less_that_with_no_outer_waters_kJ_per_mol": -12.7}]}, {"species": "[Ga(CN)(H₂O)₅]²⁺", "spin": "singlet", "coordination_number": 6, "shape": "octahedral", "opposite_each_other": ["C of CN and H₂O", "H₂O and H₂O", "H₂O and H₂O"], "bonds_to_the_centre": [{"donor": "C of CN", "B3LYP-D4_lengths_Å": [2.01], "ωB97M-V_bond_orders": [0.7]}, {"donor": "H₂O", "B3LYP-D4_lengths_Å": [2.026, 2.033, 2.036, 2.041, 2.042], "ωB97M-V_bond_orders": [0.39, 0.39, 0.37, 0.37, 0.37]}], "ωB97M-V_charges_e": {"Ga": 1.27, "CN": -0.47, "H₂O, on average": 0.24}, "most_positive_proton": {"on": "O", "ωB97M-V_charge_e": 0.455, "B3LYP-D4_bond_length_Å": 0.974}, "ωB97M-V_levels_eV": {"highest filled": -12.157, "lowest empty": 0.249}, "ωB97M-V_dipole_D": 18.68, "ωB97M-V_SMD_solvation_energy_kJ_per_mol": -1089.4, "CCSD_T1_diagnostic": 0.0116, "B3LYP-D4_zero_point_energy_kJ_per_mol": 353.7, "symmetry_number": 4, "searched": {"relaxations by the learned potential": 132, "constitutions ranked by DFT": 14, "forms that DFT began to relax": 6}, "B3LYP-D4_harmonic_wavenumbers_cm⁻¹": "85 92 114 134 139 151 156 162 174 181 192 197 223 236 307 324 334 340 392 398 413 416 458 470 487 510 527 720 726 738 758 780 1586 1587 1589 1606 1606 2303 3713 3714 3716 3718 3722 3786 3787 3788 3789 3792", "B3LYP-D4_atoms_Å": "Ga 0.000 0.000 0.000; C -1.902 0.224 0.609; N -3.003 0.356 0.960; O -0.499 -1.240 -1.535; O 1.918 -0.228 -0.663; O 0.766 1.245 1.423; O 0.334 -1.616 1.188; O -0.068 1.541 -1.313; H -0.155 -1.661 2.029; H -0.626 2.303 -1.077; H 1.268 2.015 1.098; H 2.628 -0.016 -0.031; H -0.148 -1.005 -2.413; H 0.786 1.899 -1.615; H -0.304 -2.185 -1.403; H 1.318 0.826 2.108; H 2.144 -1.088 -1.059; H 1.261 -1.837 1.391", "its_clusters_with_outer_waters": [{"hydrogen_bonds_given_to_the_outer_waters": 10, "hydrogen_bonds_taken_from_them": 2, "ωB97M-V_charge_on_them_e": 0.8, "B3LYP-D4_bonds_to_the_centre_Å": {"C of CN": [2.054], "H₂O": [1.999, 2.014, 2.026, 2.029, 2.043]}, "ωB97M-V_chemical_potential_less_that_with_no_outer_waters_kJ_per_mol": -76.8}], "the_first_cluster's_B3LYP-D4_atoms_Å": "Ga 0.000 0.000 0.000; C -1.917 0.704 0.222; N -2.970 1.162 0.418; O -0.432 -1.259 -1.492; O 1.950 -0.593 -0.142; O 0.597 1.154 1.554; O -0.327 -1.509 1.316; O 0.380 1.407 -1.390; H -0.927 -1.246 2.069; H 0.200 2.367 -1.145; H 0.285 2.087 1.730; H 2.462 -0.371 0.677; H 0.126 -1.169 -2.322; H 1.268 1.358 -1.821; H -0.432 -2.229 -1.259; H 1.448 0.961 2.005; H 2.064 -1.589 -0.269; H 0.477 -1.924 1.729; O 1.034 -1.011 -3.691; H 1.772 -0.426 -3.411; H 1.452 -1.851 -3.937; O -0.189 3.891 -0.756; H -0.234 3.902 0.231; H 0.505 4.525 -0.991; O -0.388 3.578 1.952; H 0.031 4.182 2.585; H -1.348 3.520 2.205; O -3.049 3.301 2.384; H -3.208 2.567 1.755; H -3.304 2.948 3.251; O 1.915 -2.639 2.345; H 1.833 -3.374 2.971; H 2.196 -3.031 1.484; O 2.886 -0.084 2.338; H 3.795 0.104 2.616; H 2.690 -1.016 2.589; O 2.246 -3.189 -0.296; H 1.382 -3.559 -0.594; H 2.939 -3.526 -0.914; O 4.160 -4.072 -2.048; H 4.845 -4.628 -1.644; H 4.651 -3.338 -2.452; O 2.782 0.717 -2.443; H 2.891 0.228 -1.602; H 3.604 1.206 -2.600; O -0.311 -3.882 -0.995; H -0.528 -4.410 -1.806; H -0.872 -4.226 -0.284; O -2.001 -0.786 3.271; H -1.567 -0.228 3.937; H -2.651 -0.199 2.850; O -0.819 -5.208 -3.308; H -0.684 -6.168 -3.265; H -1.736 -5.105 -3.610"}], "run_times": ["a search by a learned potential (OrbMol-v2, with a cheap continuum), with single points by B3LYP-D4 in C-PCM water in PySCF, 3 runs (2 to 22 atoms): 18 to 231 s each on 8 vCPUs (AMD EPYC).", "relaxation of the likeliest forms by B3LYP-D4 in C-PCM water, in PySCF, 2 runs (18 to 19 atoms): 287 to 326 s each on 8 vCPUs (AMD EPYC).", "a search by a learned potential (OrbMol-v2, with a cheap continuum), with single points and forces by B3LYP-D4 in C-PCM water in PySCF, 2 runs (18 to 22 atoms): 124 to 249 s each on 8 vCPUs (AMD EPYC, Intel Xeon).", "relaxation of the likeliest forms by B3LYP-D4 in C-PCM water, in PySCF, 2 runs (2 to 3 atoms): 17 to 29 s each on 4 vCPUs (AMD EPYC).", "vibrations by B3LYP-D4 in C-PCM water, in PySCF, 2 runs (2 to 3 atoms): 5 to 7 s each on 4 vCPUs (AMD EPYC).", "def2-TZVPD single points in PySCF, in four functionals in SMD water, and in ωB97M-V also in C-PCM and a vacuum, 8 runs (2 to 19 atoms): 11 to 401 s each on 4 vCPUs (AMD EPYC, Intel Xeon).", "vibrations by B3LYP-D4 in C-PCM water, in PySCF, 2 runs (18 to 19 atoms): 254 to 291 s each on 16 vCPUs (Intel Xeon).", "a search of outer waters by a learned potential (OrbMol-v2, with a cheap continuum), 7 runs (38 to 55 atoms): 283 to 1,112 s each on 32 vCPUs (AMD EPYC, Intel Xeon).", "relaxation with outer waters by B3LYP-D4 in C-PCM water, in PySCF, 7 runs (38 to 55 atoms): 224 to 1,029 s each on 16 vCPUs (AMD EPYC, Intel Xeon).", "vibrations with outer waters by B3LYP-D4 in C-PCM water, in PySCF, 11 runs (38 to 55 atoms): 590 to 2,632 s each on 32 vCPUs (AMD EPYC, Intel Xeon).", "def2-TZVPD single points in PySCF, in three functionals in SMD water, 4 runs (54 to 55 atoms): 912 to 1,288 s each on 16 vCPUs (AMD EPYC).", "def2-TZVPD single points in PySCF, in three functionals in SMD water, 3 runs (38 atoms): 683 to 754 s each on 8 vCPUs (AMD EPYC)."]}